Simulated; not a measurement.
{"formula": "AgInSnS4", "space_group": "Imma", "property": "lattice thermal conductivity", "of": {"temperature_K": 600}, "method": {"name": "the phonons' Boltzmann equation with three-phonon, four-phonon and isotope scattering, and wave-like tunnelling between branches, on forces from r²SCAN", "program": "The DFT code, phono3py 4.13 and FourPhonon 1.3, with our own scripts for the force constants", "known_error": "In our test of r²SCAN near 300 K on 7 crystals with such strongly damped phonons, it was typically a factor of 1.4 from the measured value, and mostly too low."}, "notes": ["The crystal is taken as perfectly ordered, and any mixing of its elements on one kind of site, as in a solid solution, would usually lower the conductivity, and greatly if their masses differ widely.", "The conductivity is a mean over directions, for the perfect lattice as it is at 0 K, whether or not that survives to this temperature.", "The force constants were fitted to the forces in 100 randomly displaced supercells, with Born charges found by perturbation theory with r²SCAN.", "The strongest bonds set the cubic forces' share, which says little of a loosely held atom.", "The carriers' medians are weighted by the heat that each mode carries, and that of the free path needn't be the product of the other two. These medians follow whichever modes still carry the heat, so more scattering can raise them.", "Branches are counted from the lowest at each wavevector.", "The phonons' mesh has 490 wavevectors, and a listed mode's share of the heat is that of all its equivalent wavevectors together. The modes nearest Γ also stand for the longer waves that the mesh misses, so their shares, and those of the lowest frequencies, depend on the mesh. The four-phonon rates are sampled at random, so the lifetime and share of a mode that is scattered mostly that way can be far off.", "Tunnelling between branches is in the conductivity, and is left out of the shares of the heat and of the medians.", "An element's sites are numbered in the order in which the structure lists them.", "Wavevectors q are in the reciprocal axes of the conventional cell.", "The values leave out spin–orbit coupling.", "The remaining notes are on the crystal's structure and ground state.", "r²SCAN puts Cu's and Ag's filled d levels too high, so such a compound's gap is typically 0.6 to 1.1 eV too narrow, and can close."], "caution": "Some of these results are doubtful; see the notes after them.", "structure": {"cell": {"a": 7.65, "b": 7.657, "c": 10.825}, "sites": [["Ag", "4e", 0, 0.25, 0.6177], ["In", "4a", 0, 0, 0], ["Sn", "4c", 0.25, 0.25, 0.25], ["S", "8h", 0, 0.0186, 0.2457], ["S", "8i", 0.2324, 0.25, 0.014]], "relaxed_in": "r²SCAN", "starting_structure": "a calculated one from the Materials Project"}, "values": {"conductivity_W_per_m_K": 1.1, "conductivity_by_axis_W_per_m_K": {"a": 1.2, "b": 1.0, "c": 1.2}, "isotopically_pure_conductivity_W_per_m_K": 1.1, "conductivity_in_100_nm_grains_W_per_m_K": 0.91, "conductivity_by_axis_within_one_100_nm_grain_W_per_m_K": {"a": 0.97, "b": 0.83, "c": 0.92}, "frequency_below_which_heat_is_carried_in_100_nm_grains_cm-1": {"50%": 38, "90%": 166}, "percent_of_heat_by_the_lowest_three_branches_in_100_nm_grains": 64, "lattice_thermal_diffusivity_mm2_per_s": 0.64, "isochoric_heat_capacity_MJ_per_m3_K": 1.79, "heat_carriers": {"median_free_path_nm": 23, "median_speed_km_per_s": 2.1, "median_lifetime_ps": 7.8, "percent_of_heat_capacity_that_carries_half_the_heat": 0.4}, "frequency_below_which_heat_is_carried_cm-1": {"50%": 29, "90%": 127}, "percent_of_heat_by_frequency_cm-1": {"0 to 25": 34, "25 to 50": 39, "50 to 75": 4, "75 to 100": 7, "100 to 125": 6, "125 to 150": 2, "150 to 175": 1, "175 to 200": 2, "200 to 225": 1, "over 225": 4}, "percent_of_heat_by_branch": {"1": 23, "2": 34, "3": 17, "4": 1, "5": 1, "6": 1, "7 to 42": 24}, "modes_that_carry_the_most_heat": [{"branch": 2, "at": "q = (0, 0, 1/5)", "equivalent_wavevectors": 2, "frequency_cm-1": 17, "speed_km_per_s": 2.6, "lifetime_ps": 69, "percent_of_heat": 5.0}, {"branch": 2, "at": "q = (1/7, 0, 0)", "equivalent_wavevectors": 2, "frequency_cm-1": 17, "speed_km_per_s": 2.7, "lifetime_ps": 60, "percent_of_heat": 4.7}, {"branch": 2, "at": "q = (0, 1/7, 1/5)", "equivalent_wavevectors": 4, "frequency_cm-1": 19, "speed_km_per_s": 2.2, "lifetime_ps": 36, "percent_of_heat": 3.2}, {"branch": 1, "at": "q = (0, 0, 1/5)", "equivalent_wavevectors": 2, "frequency_cm-1": 16, "speed_km_per_s": 2.4, "lifetime_ps": 51, "percent_of_heat": 3.1}, {"branch": 2, "at": "q = (0, 1/7, 0)", "equivalent_wavevectors": 2, "frequency_cm-1": 16, "speed_km_per_s": 2.5, "lifetime_ps": 45, "percent_of_heat": 3.1}, {"branch": 3, "at": "q = (0, 0, 1/5)", "equivalent_wavevectors": 2, "frequency_cm-1": 26, "speed_km_per_s": 4.1, "lifetime_ps": 17, "percent_of_heat": 3.1}, {"branch": 3, "at": "q = (0, 1/7, 0)", "equivalent_wavevectors": 2, "frequency_cm-1": 28, "speed_km_per_s": 4.3, "lifetime_ps": 14, "percent_of_heat": 3.0}, {"branch": 3, "at": "q = (1/7, 0, 0)", "equivalent_wavevectors": 2, "frequency_cm-1": 29, "speed_km_per_s": 4.4, "lifetime_ps": 13, "percent_of_heat": 2.8}], "heat_capacity_weighted_anharmonic_linewidth_percent_of_frequency": 6.8, "cubic_forces_at_classical_thermal_displacements_percent_of_harmonic": 27, "four_phonon_percent_of_heat_carrying_phonons_scattering": 19, "tunnelling_percent_of_conductivity": 22}, "ground_state": {"method": "r²SCAN", "program": "dft", "energy_above_hull_meV_per_atom": 0, "magnetic_order": "none"}, "notes_on_the_results": {"notes": ["The conductivity would be 20% higher without four-phonon scattering, and unchanged in the relaxation-time approximation.", "Our own correction for the longest sound waves, which phono3py's mesh samples poorly, gives 14% of the conductivity.", "The grains' walls are taken to scatter every phonon. The conductivity in grains includes 0.26 W/(m K) of tunnelling, which was calculated again with the walls' scattering added to the modes' widths. The values by axis within one grain include tunnelling.", "Tunnelling isn't calculated again for the mean values without four-phonon scattering and with one isotope of each element, but is held at 0.26 W/(m K).", "By the fitted force constants, the lowest optical mode at Γ is 56 cm⁻¹, with 67% of its kinetic energy on In, 19% on Sn and 13% on S (11% on S1); and the lowest mode of the waves that double the cell, at q = (1/2, 0, 1/2), is 34 cm⁻¹, moving the atoms mostly along b, with 35% of its kinetic energy on In, 35% on Ag, 18% on S (12% on S2) and 11% on Sn. Under 40 cm⁻¹ the fit can be off by tens of cm⁻¹, and can hide a weak instability. A mode can be low because its atoms are heavy, so these shares needn't show which atom is held most loosely.", "At 600 K its phonons are strongly damped. Heat then also shifts their frequencies, which is left out, and can change the value by a third or more.", "A separate calculation of its harmonic spectrum, by frozen waves, found no imaginary mode at its own wavevectors."]}, "run_times": {"this_property": ["Drawing of randomly displaced supercells: 1 s on 4 vCPUs (AMD EPYC).", "r²SCAN single point, 104 runs: from 7 s (42 atoms, 9 k-points) to 29 s (70 atoms, 12 k-points) on 16 vCPUs, summing to 27 min.", "r²SCAN DFPT permittivity and Born charges with their ground state (14 atoms, 4×4×4 k-mesh, 6×6×6 k-mesh for the density and further k-points of its own for the field's response): 85 s on 16 vCPUs (AMD EPYC).", "phono3py and FourPhonon, phonon Boltzmann transport with three-phonon scattering and randomly sampled four-phonon processes, after a fit of force constants to given forces (14 atoms, 490 three-phonon q-points): 3.0 min on 16 vCPUs (AMD EPYC).", "Together these used 8.5 vCPU-hours."]}}